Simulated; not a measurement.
{"formula": "ZnMnO2", "space_group": "I-42d", "property": "lattice thermal conductivity", "of": {"temperature_K": 600}, "method": {"name": "the phonons' Boltzmann equation with three-phonon, four-phonon and isotope scattering but none by spins, and wave-like tunnelling between branches, on forces from r²SCAN+U", "program": "The DFT code, phono3py 4.13 and FourPhonon 1.3, with our own scripts for the force constants", "known_error": "In our tests near 300 K, some in PBEsol, crystals that were too anharmonic for this method or had imaginary modes came out at 0.3 to 4 times the measured value."}, "notes": ["The forces are those of the antiferromagnetic state that was calculated, at 0 K. Heat that the spins carry is left out, and so is their scattering of phonons. That scattering would lower the lattice's part, above all where the spins are disordered. In our test at 300 K, MnF₂, MnO and MnTe, and NiO and Fe₂O₃ with a U, came out at 0.7 to 1.4 times their measured conductivities, but Cr₂O₃ at 3.4 times.", "The crystal is taken as perfectly ordered, and any mixing of its elements on one kind of site, as in a solid solution, would usually lower the conductivity, and greatly if their masses differ widely.", "Wavevectors q are in the reciprocal axes of the conventional cell.", "The remaining notes are on the crystal's structure and ground state.", "In our tests on oxides of divalent Mn or Ni, the gap in r²SCAN with a U was mostly too narrow, by up to 1.8 eV.", "r²SCAN+U can choose the wrong magnetic order, or give one to a crystal that really has none."], "caution": "Some of these results are doubtful; see the notes after them.", "structure": {"cell": {"a": 4.67, "c": 9.179}, "sites": [["Zn", "4a", 0, 0, 0], ["Mn", "4b", 0, 0, 0.5], ["O", "8d", 0.2356, 0.25, 0.125]], "relaxed_in": "r²SCAN+U (U = 1.7 eV on Mn)", "starting_structure": "a calculated one from the Open Quantum Materials Database"}, "values": {"conductivity_W_per_m_K": null}, "ground_state": {"method": "r²SCAN+U", "program": "dft", "energy_above_hull_meV_per_atom": 15, "magnetic_order": "antiferromagnetic"}, "notes_on_the_results": {"notes": ["The conductivity isn't settled, since in displacements as large as thermal motion's at 600 K the cubic forces are 33.3% of the harmonic ones, and we trust force constants of the lattice at rest only up to 30%. Its phonons' widths are on average 2.2% of their frequencies. The fitted force constants give no imaginary phonon.", "The solution itself came to 10.6 W/(m K), as a mean over directions. That and the figures below may be far off, and count as no values. In our tests, crystals that were too anharmonic mostly came out at 0.4 to 0.9 times their measured conductivities, but CuI at 4 times. The force constants were fitted to the forces in 140 randomly displaced supercells, with Born charges found by perturbation theory with PBEsol+U, on the crystal as relaxed in that, with a U of 3.9 eV on Mn.", "By direction, the solution came to 10.6 W/(m K) in the plane of a and b, and 10.8 along c.", "The heat capacity is 3.13 MJ/(m³ K). In displacements as large as classical thermal motion's, the cubic forces are 33% of the harmonic ones. The strongest bonds set that figure, which says little of a loosely held atom. Over all the modes, most of which carry little heat, the phonons' widths are on average 2.2% of their frequencies. Four-phonon collisions make 30% of the scattering of those that carry the heat.", "Half of the heat is carried by phonons below 70 cm⁻¹, and nine tenths below 148, in a spectrum that reaches 548 and whose widest gap runs from 266 to 386. Half is carried by free paths of over 36 nm, in modes that hold 1.5% of the heat capacity. Half is carried by phonons that are faster than 2.9 km/s, and half by those that live longer than 11 ps. These medians follow whichever modes still carry the heat, so more scattering can raise them.", "By frequency, in steps of 25 cm⁻¹ from zero, the shares of the heat are 5, 21, 30, 18, 9, 7, 2, 2 and 2%, with 3% above 225. By branch, counted from the lowest at each wavevector, the first 6 carry 20, 28, 26, 3, 3 and 4%, and the other 18 together 15%.", "These are the 8 modes with the largest shares of the heat on this mesh of 1,210 wavevectors, each with its number of equivalent wavevectors, its frequency, speed and lifetime, and their joint share: branch 3 at q = (1/11, 0, 1/5), ×8, 58 cm⁻¹, 5.9 km/s, 39 ps, 6.0%; branch 3 at q = (1/11, 0, 0), ×4, 36 cm⁻¹, 5.5 km/s, 46 ps, 3.3%; branch 3 at q = (1/11, 1/11, 0), ×4, 54 cm⁻¹, 5.8 km/s, 38 ps, 2.7%; branch 3 at q = (1/11, 1/11, 1/5), ×8, 77 cm⁻¹, 6.2 km/s, 18 ps, 2.6%; branch 3 at q = (0, 0, 1/5), ×2, 44 cm⁻¹, 5.9 km/s, 51 ps, 2.4%; branch 2 at q = (1/11, 0, 1/5), ×8, 34 cm⁻¹, 3.4 km/s, 40 ps, 2.0%; branch 2 at q = (1/11, 0, 0), ×4, 17 cm⁻¹, 2.8 km/s, 100 ps, 1.9%; branch 2 at q = (2/11, 1/11, 1/5), ×16, 39 cm⁻¹, 3.2 km/s, 22 ps, 1.5%. The modes nearest Γ also stand for the longer waves that the mesh misses, so their shares, and those of the lowest frequencies, depend on the mesh. The four-phonon rates are sampled at random, so the lifetime and share of a mode that is scattered mostly that way can be far off.", "It would be 46% higher without four-phonon scattering, 1% higher with one isotope of each element, and 1% lower by relaxation times, which treat every collision as resisting the flow. Tunnelling between modes gives 5% of it, or 0.52 W/(m K), which is left out of the shares of the heat above. Our own correction for the longest sound waves, which phono3py's mesh samples poorly, gives 9% of the conductivity. In grains of 100 nm, whose walls scatter every phonon, it is 7.27 W/(m K), or 68% as much. That includes 0.52 W/(m K) of tunnelling, which was calculated again with the walls' scattering added to the modes' widths. Of the heat in those grains, tunnelling aside, half is carried below 83 cm⁻¹ and nine tenths below 183, and the lowest three branches carry 64%. Tunnelling isn't calculated again for the mean values without four-phonon scattering and with one isotope of each element, but is held at 0.52 W/(m K).", "By the fitted force constants, the lowest optical mode at Γ is 124 cm⁻¹, moving the atoms mostly perpendicular to c, with 56% of its kinetic energy on Mn, 31% on Zn and 14% on O; and the lowest mode of the waves that double the cell, at q = (1/2, 0, 1/2), is 80 cm⁻¹, with 64% of its kinetic energy on Zn, 20% on Mn and 16% on O. A mode can be low because its atoms are heavy, so these shares needn't show which atom is held most loosely.", "A separate calculation of its harmonic spectrum, by frozen waves, found no imaginary mode at its own wavevectors."]}, "run_times": {"this_property": ["Drawing of randomly displaced supercells: 1 s on 4 vCPUs (AMD EPYC).", "r²SCAN+U single point, 116 runs (spin-polarised): from 5 s (24 atoms, 24 k-points) to 31 s (40 atoms, 36 k-points) on 16 vCPUs (AMD EPYC), summing to 25 min.", "r²SCAN+U single point, 28 runs (24 atoms, spin-polarised): from 15 s (16 k-points) to 24 s (18 k-points) on 4 vCPUs (AMD EPYC), summing to 9.6 min.", "PBEsol+U single point, 3 runs (8 atoms, spin-polarised): from 6 s (5×5×5 k-mesh) to 13 s (8×8×8 k-mesh) on 4 vCPUs (AMD EPYC), summing to 29 s.", "PBEsol+U relaxation (8 atoms, 200 k-points, spin-polarised, 4 steps): 13 s on 4 vCPUs (AMD EPYC).", "PBEsol+U single point with band energies, 2 runs (8 atoms, 400 k-points, spin-polarised): 13 s (bands at 3 k-points) and 19 s (bands at 150 k-points) on 4 vCPUs (AMD EPYC).", "PBEsol+U DFPT permittivity and Born charges with their ground state (8 atoms, 245 k-points, 9×9×9 k-mesh for the density and further k-points of its own for the field's response, spin-polarised): 51 s on 16 vCPUs (AMD EPYC).", "phono3py and FourPhonon, phonon Boltzmann transport with three-phonon scattering and randomly sampled four-phonon processes, after a fit of force constants to given forces (8 atoms, 1,210 three-phonon q-points): 3.0 min on 16 vCPUs (AMD EPYC).", "Together these used 8.5 vCPU-hours."]}}